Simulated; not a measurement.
{"formula": "CaNiZnSi2", "space_group": "I-4m2", "property": "surface energy and work function", "of": {"face": "(0 0 1)", "terminations": ["half a plane of Si, with Ca at 1.19 Å beneath it as cut", "half a plane of Si, with NiZn at 1.32 Å beneath it as cut"]}, "method": {"name": "r²SCAN on a slab", "program": "dft", "known_error": "In our r²SCAN tests, work functions were 0.2 eV too low on average and up to 0.7 (37 faces of 16 crystals), and five elements' mean surface energies within 21% of measurement; compounds' are untested."}, "notes": ["The slab has no spin, so any moment that Ni would take up at the face is left out.", "The surface stress is rough: in our test on one face of a metal, it went from 0.8 to 1.9 N/m with the mesh and the thickness.", "The cut leaves half of one plane on each side, and a face that ends in a whole plane can have very different values.", "The cut breaks 12.5 Ca–Ni (3.21 Å), 12.5 Ca–Si (3.07 Å), 12.5 Ca–Zn (3.21 Å), 6.2 Ni–Si (2.40 Å), 6.2 Zn–Si (2.40 Å) and 3.1 Si–Si (2.38 Å) bonds per nm², for the two new faces together.", "The slab's two sides differ, so its energy and stress are their means, and any pair of numbers is in the order of the terminations.", "The slab is bare and stoichiometric. A learned potential (PET-OMat) chose its cut and starting positions, from which r²SCAN relaxed it, with its middle held. A reconstruction may have been missed, and no other thickness was tried."], "caution": "Some of these results are doubtful; see the notes after them.", "structure": {"cell": {"a": 4.008, "c": 10.046}, "sites": [["Ca", "2a", 0, 0, 0], ["Ni", "2c", 0, 0.5, 0.25], ["Zn", "2d", 0, 0.5, 0.75], ["Si", "4e", 0, 0, 0.3814]], "relaxed_in": "r²SCAN", "starting_structure": "a calculated one from the Open Quantum Materials Database", "slab": {"atoms": 30, "thickness_A": 15.1, "surface_cell": {"a": 4.01, "b": 8.02, "gamma": 90.0}}}, "values": {"mean_surface_energy_J_per_m2": 1.46, "work_function_eV": [4.22, 4.7], "mean_tensile_surface_stress_averaged_over_directions_N_per_m": 1.1, "outer_atoms_move_out_from_slab_middle_A": [{"Si": -0.07}, {"Si": -0.94}]}, "ground_state": {"method": "r²SCAN", "program": "dft", "energy_above_hull_meV_per_atom": 31, "magnetic_order": "none"}, "notes_on_the_results": {"notes": ["Relaxing moves Zn atoms by up to 1.4 Å, so the values are of a face that has rearranged, and may no longer end as it was cut.", "Another cut of this face gives 1.54 J/m², as the mean of its two sides.", "Another cut of this face gives 1.55 J/m², as the mean of its two sides.", "Another cut of this face gives 1.55 J/m²."]}, "run_times": {"this_property": ["The learned potential PET-OMat, first guess at the structure, which DFT may not use (5 atoms): 10 s on 4 vCPUs (AMD EPYC).", "The learned potential PET-OMat, screening and relaxations of candidate slabs, 3 runs (at most 112 atoms): from 36 s (1 face) to 3.4 min (13 faces) on 16 vCPUs (AMD EPYC), summing to 4.6 min.", "r²SCAN relaxation in a fixed cell, 7 runs (cell with vacuum): from 28 s (15 atoms, 81 k-points, 4 steps) to 2.0 min (40 atoms, 35 k-points, 5 steps) on 16 vCPUs (Intel Xeon), summing to 7.7 min.", "r²SCAN single point, 10 runs: from 36 s (15 atoms, 196 k-points, cell with vacuum) to 2.9 min (40 atoms, 70 k-points, cell with vacuum) on 16 vCPUs (Intel Xeon), summing to 12 min.", "r²SCAN single point, 3 runs (5 atoms): from 72 s (3,528 k-points) to 2.4 min (2,700 k-points) on 4 vCPUs (Intel Xeon), summing to 4.8 min.", "Together these used 6.8 vCPU-hours.", "These runs were for 7 cuts of its faces together."]}}